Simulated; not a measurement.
{"formula": "GaHfTa2N2", "space_group": "P6_3/mmc", "property": "Bader charges", "method": {"name": "r²SCAN, with Bader's analysis of the density", "program": "our DFT code", "known_error": "In our tests on over 100 crystals, our DFT code's and VASP's mean charges of an element differed by 0.01 e in the median, and by about 0.3 e at most, in perchlorates, where our DFT code's match a calculation with all the electrons."}, "notes": ["A Bader charge is not an oxidation state: in a salt it's usually smaller, and in an alloy it also counts how the atoms share the space.", "Our own script averages the atoms' charges, and gives any maximum of the density on a bond between two like atoms of a non-metal or metalloid to those atoms.", "Electrons between the atoms, as in an electride, count as an atom's unless the density has a maximum there.", "The values leave out spin–orbit coupling."], "structure": {"cell": {"a": 3.081, "c": 19.124}, "sites": [["Ga", "2b", 0, 0, 0.25], ["Hf", "2a", 0, 0, 0], ["Ta", "4f", "1/3", "2/3", 0.1365], ["N", "4f", "1/3", "2/3", 0.5684]], "relaxed_in": "r²SCAN", "starting_structure": "a calculated one, made by putting other elements into a structure from the Materials Project or the Crystallography Open Database and relaxing it with the learned potential PET-OMat"}, "values": {"mean_charges_e": {"Ga": -0.59, "Hf": 2.07, "Ta": 1.17, "N": -1.91}, "mean_basin_volumes_Å3": {"Ga": 17.7, "Hf": 10.3, "Ta": 14.7, "N": 10.6}}, "ground_state": {"method": "r²SCAN", "program": "our DFT code", "energy_above_hull_meV_per_atom": 120, "magnetic_order": "none"}, "run_times": {"this_property": ["Our DFT code, r²SCAN single point with Bader charges (12 atoms, 768 k-points): 38 s on 4 vCPUs (Intel Xeon)."]}}